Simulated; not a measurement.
{"formula": "Sr8Sb5At", "space_group": "I-4", "property": "Mössbauer parameters", "of": {"nucleus": "121Sb"}, "method": {"name": "r²SCAN+rVV10", "program": "dft", "known_error": "In our tests its isomer shifts missed 16 measured ones by 0.5 mm/s on average, and its quadrupole couplings missed 83 measured ones of various elements, three of them Sb's, by 10% in the median."}, "notes": ["The parameters are for atoms at rest. Velocities are for the γ ray of 37.13 keV. The coupling is eQVzz, for the ground level's tabulated quadrupole moment Q of −543 mb (Stone, IAEA, INDC(NDS)-0833, 2021). A site's number counts its element's sites in the structure's order.", "The isomer shift is against InSb, from the density at the nucleus by a straight line that is fitted to the measured shifts of 16 sites. In our tests that line put InSb itself at +0.47 mm/s, and not at zero. How well it ranks similar crystals hasn't been tested.", "Spin–orbit coupling is left out, which can move the gradients at and beside Sb and At. In our tests it moved some heavy elements' by next to nothing, and Bi's in Bi₂Se₃ by over half.", "The remaining notes are on the crystal's structure and ground state.", "Nearly all the compounds of At from which the hull is built are copies of like elements' compounds, so a missing competing phase is likelier than usual.", "Spin–orbit coupling, left out unless a result names it, is strong in At. In our r²SCAN tests it raised four astatides' formation energies by 0.2 eV per At atom, lowered KAtF₄'s by as much, and narrowed the astatides' gaps by up to 0.9 eV.", "The gap in r²SCAN+rVV10 is typically 20 to 30% too narrow, by our tests.", "With spin–orbit coupling a gap in r²SCAN+rVV10 is usually too narrow, so it needn't be nearer the real one than the gap without."], "structure": {"cell": {"a": 10.033, "c": 9.988}, "sites": [["Sr", "8g", 0.0739, 0.3137, 0.9325], ["Sr", "8g", 0.0764, 0.1634, 0.303], ["Sb", "2a", 0, 0, 0], ["Sb", "8g", 0.1327, 0.2488, 0.6181], ["At", "2c", 0, 0.5, 0.25]], "relaxed_in": "r²SCAN+rVV10", "starting_structure": "a guess, made by putting other elements into another crystal's structure, with its cell estimated from like compounds, by learned potentials and a fit to DFT's volumes"}, "values": {"sites": {"Sb1": {"isomer_shift_mm_per_s": 1.46, "quadrupole_coupling_mm_per_s": -2.93, "Vzz_1e21_V_per_m2": 6.68, "asymmetry": 0, "Vzz_axis": "along c"}, "Sb2": {"isomer_shift_mm_per_s": 1.45, "quadrupole_coupling_mm_per_s": -2.86, "Vzz_1e21_V_per_m2": 6.53, "asymmetry": 0.77, "Vzz_axis": "at 89° to its shortest bond (to Sr)"}}, "mean_isomer_shift_mm_per_s": 1.46}, "ground_state": {"method": "r²SCAN+rVV10", "program": "dft", "energy_above_hull_meV_per_atom": 0, "magnetic_order": "none"}, "notes_on_the_results": {"notes": ["By Löwdin's projections, Sb1's valence shell holds 1.46 s and 4.03 p electrons, of which the p orbital along the axis of Vzz holds 1.31 electrons, and the two across it 1.36 each on average; Sb2's valence shell holds 1.47 s and 4.05 p electrons, of which the p orbital along the axis of Vzz holds 1.33 electrons, and the two across it 1.36 each on average. These counts move charge from anions to cations, so they compare only between sites with like neighbours, and to about 0.03 electron. In our tests an imbalance of under 0.2 electron followed the gradient poorly. In a few test crystals an s electron was worth about −19 mm/s of shift, and a p electron +1."]}, "run_times": {"this_property": ["r²SCAN+rVV10 single point with electric field gradients (14 atoms, 72 k-points): 61 s on 4 vCPUs (Intel Xeon).", "r²SCAN+rVV10 single point (14 atoms, 72 k-points): 63 s on 4 vCPUs (Intel Xeon).", "Together these used 8.3 vCPU-minutes."]}}